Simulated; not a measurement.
{"formula": "Tl2SiS3", "space_group": "C2/m", "property": "spin–orbit splittings at the band edges", "method": {"name": "r²SCAN with spin–orbit coupling", "program": "dft", "known_error": "In our tests on 11 semiconductors with no atom heavier than tellurium, r²SCAN's split-off energies were typically 5% under the measured ones (in Carrier and Wei, arXiv:cond-mat/0403409), while its gaps are usually too narrow, and its spin splittings have had only one test against measurement (Sakano et al., arXiv:1205.3005)."}, "notes": ["The bands, and so the gap, were made self-consistent with spin–orbit coupling, with no atom moved.", "The crystal has an inversion, which with time reversal keeps every level twofold, so no band's spins are split.", "Coordinates of k are in the reciprocal axes of the conventional cell.", "The remaining notes are on the crystal's structure and ground state.", "The gap in r²SCAN+rVV10 is typically 20 to 30% too narrow, by our tests.", "With spin–orbit coupling a gap in r²SCAN+rVV10 is usually too narrow, so it needn't be nearer the real one than the gap without."], "caution": "The crystal's structure or ground state is in some doubt; see the notes after the results.", "structure": {"cell": {"a": 12.248, "b": 6.602, "c": 9.065, "beta": 121.58}, "sites": [["Tl", "4i", 0.1075, 0, 0.3925], ["Tl", "4i", 0.2999, 0, 0.1755], ["Si", "4i", 0.3891, 0, 0.8236], ["S", "4g", 0, 0.2553, 0], ["S", "4i", 0.201, 0, 0.7711], ["S", "4i", 0.4031, 0, 0.6039]], "relaxed_in": "r²SCAN+rVV10", "starting_structure": "a calculated one from the Open Quantum Materials Database"}, "values": {"r²SCAN_gap_without_the_coupling_eV": 2.18, "r²SCAN_gap_with_the_coupling_eV": 2.02, "valence_top_at": "near k = (0, 0.53, 0.01)", "conduction_bottom_at": "near k = (0, 0.58, 0)", "valence_spin_splitting_meV": 0, "valence_spin_splitting_coefficient_α_eV_Å": 0, "conduction_spin_splitting_meV": 0, "conduction_spin_splitting_coefficient_α_eV_Å": 0}, "measured": ["Measured on Tl2SiS3 (P-1): band gap 2.6 eV."], "ground_state": {"method": "r²SCAN+rVV10", "program": "dft", "energy_above_hull_meV_per_atom": 5, "magnetic_order": "none"}, "notes_on_the_results": {"notes": ["Without the coupling, neither edge is a threefold level that lies clear of the other bands, so no split-off energy is given.", "The remaining notes are on the crystal's structure and ground state.", "The crystal lies 5 meV per atom above another structure of this formula, one from the Materials Project in space group P-1."]}, "run_times": {"this_property": ["r²SCAN single point, 2 runs (12 atoms): 8 s (36 k-points) and 21 s (120 k-points) on 4 vCPUs (Intel Xeon).", "r²SCAN single point with band energies (12 atoms, 36 k-points, bands at 79 k-points): 9 s on 16 vCPUs (Intel Xeon).", "r²SCAN single point with band energies, 2 runs (12 atoms, 36 k-points): 17 s (bands at 15 k-points) and 36 s (bands at 31 k-points) on 4 vCPUs (Intel Xeon).", "r²SCAN+SOC single point with band energies (12 atoms, 36 k-points, with a search for the band edges over many further k-points): 13 s on 16 vCPUs (Intel Xeon).", "Together these used 11 vCPU-minutes."]}}